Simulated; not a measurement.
{"formula": "Mg5Ir2Cu", "space_group": "Pbam", "property": "Bader charges", "method": {"name": "r²SCAN, with Bader's analysis of the density", "program": "our DFT code", "known_error": "In our tests on over 100 crystals, our DFT code's and VASP's mean charges of an element differed by 0.01 e in the median, and by about 0.3 e at most, in perchlorates, where our DFT code's match a calculation with all the electrons."}, "notes": ["A Bader charge is not an oxidation state: in a salt it's usually smaller, and in an alloy it also counts how the atoms share the space.", "Our own script averages the atoms' charges, and gives any maximum of the density on a bond between two like atoms of a non-metal or metalloid to those atoms.", "Electrons between the atoms, as in an electride, count as an atom's unless the density has a maximum there.", "The values leave out spin–orbit coupling."], "values": {"mean_charges_e": {"Mg": 1.55, "Ir": -3.11, "Cu": -1.52}, "mean_basin_volumes_Å3": {"Mg": 5.8, "Ir": 37.2, "Cu": 24.4}}, "structure": {"cell": {"a": 5.528, "b": 10.801, "c": 4.281}, "sites": [["Mg", "2a", 0, 0, 0], ["Mg", "4g", 0.0973, 0.2637, 0], ["Mg", "4h", 0.1778, 0.6095, 0.5], ["Ir", "4h", 0.1742, 0.867, 0.5], ["Cu", "2c", 0, 0.5, 0]], "relaxed_in": "r²SCAN", "starting_structure": "a calculated one from the Alexandria database"}, "ground_state": {"method": "r²SCAN", "program": "our DFT code", "energy_above_hull_meV_per_atom": 100, "magnetic_order": "none"}, "run_times": {"this_property": ["Our DFT code, r²SCAN single point with Bader charges (16 atoms, 378 k-points): 30 s on 16 vCPUs (Intel Xeon)."]}}